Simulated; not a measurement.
{"formula": "La6Sb3AsSe2", "space_group": "C2/m", "property": "plasma frequency and Fermi velocity", "method": {"name": "r²SCAN+rVV10", "program": "The DFT code and BoltzTraP2 26.3.1", "known_error": "In our tests on 28 metals, its plasma frequencies missed the measured ones by 13% in the median and were mostly too high, most of all in the magnets Fe and FeSn, at 1.7 and 2.6 times the measured."}, "notes": ["BoltzTraP2 interpolated the bands from 457 irreducible k-points. The sums over the Fermi surface are at 300 K, without spin–orbit coupling. The plasma frequency is Drude's, unscreened. All electrons are taken to have one mean free path λ, which isn't calculated. Correlations that make electrons heavier are left out."], "values": {"plasma_frequency_eV": 3.31, "rms_fermi_velocity_1e5_m_per_s": 6.16, "resistivity_times_mean_free_path_1e-16_ohm_m2": 28.7, "lowest_plasma_frequency_eV": 3.24, "highest_plasma_frequency_eV": 3.38, "resistivity_times_mean_free_path_along_best_axis_1e-16_ohm_m2": 28.4, "resistivity_times_mean_free_path_along_worst_axis_1e-16_ohm_m2": 29.3}, "structure": {"cell": {"a": 19.479, "b": 4.478, "c": 8.929, "beta": 103.06}, "sites": [["La", "4i", 0.1621, 0, 0.5854], ["La", "4i", 0.1679, 0, 0.0785], ["La", "4i", 0.4987, 0, 0.2605], ["Sb", "2a", 0, 0, 0], ["Sb", "4i", 0.3319, 0, 0.6675], ["As", "2c", 0, 0, 0.5], ["Se", "4i", 0.3329, 0, 0.166]], "relaxed_in": "r²SCAN+rVV10", "starting_structure": "a calculated one from the Alexandria database"}, "ground_state": {"method": "r²SCAN+rVV10", "program": "dft", "energy_above_hull_meV_per_atom": 16, "magnetic_order": "none"}, "notes_on_the_results": {"notes": ["The plasma frequency is 3.38 eV at 13° from the normal to the bc plane, 3.31 at 13° from c and 3.24 along b, with a root mean square of 3.31. On their own k-mesh, these sums have 0.35 states per eV and atom at the Fermi level.", "The resistivity times λ is 29.3 × 10⁻¹⁶ Ω m² at 12° from [10−1] and 28.4 across that direction, with a harmonic mean of 28.7."]}, "run_times": {"this_property": ["r²SCAN+rVV10 single point with band energies, 5 runs (12 atoms, 135 k-points): from 10 s (bands at 69 k-points) to 64 s (bands at 320 k-points) on 16 vCPUs, summing to 2.6 min.", "BoltzTraP2, band interpolation and Boltzmann transport, 3 runs (12 atoms, 4 bands): from 3 s (69 irreducible k-points) to 3 s (457 irreducible k-points) on 4 vCPUs (Intel Xeon), summing to 9 s.", "Together these used 43 vCPU-minutes."]}}